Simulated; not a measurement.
{"formula": "Cu2MoTe4", "space_group": "I-42m", "property": "band gap", "method": {"name": "HSE06, without phonons or spin–orbit coupling, but for the values that name the coupling", "program": "dft", "known_error": "In our tests on nine compounds of Cu with an early transition metal, HSE06 was usually too wide, by 0.3 eV on average, and in two such oxides of Ag it was within 0.25."}, "notes": ["The change that spin–orbit coupling makes to the gap is from HSE06 made self-consistent with it.", "Coordinates of k are in the reciprocal axes of the conventional cell."], "values": {"band_gap_eV": 0.8, "gap_type": "indirect", "valence_top_at": "zone-boundary point k = (0.5, 0.5, 0)", "conduction_bottom_at": "zone-boundary point k = (0, 0, 1)", "least_direct_gap_eV": 0.99, "least_direct_gap_at": "zone-boundary point k = (0.5, 0.5, 0)", "band_gap_with_spin_orbit_eV": 0.7, "least_direct_gap_with_spin_orbit_eV": 0.91}, "structure": {"cell": {"a": 5.726, "c": 11.769}, "sites": [["Cu", "4c", 0, 0.5, 0], ["Mo", "2a", 0, 0, 0], ["Te", "8i", 0.2514, 0.2514, 0.1331]], "relaxed_in": "r²SCAN+rVV10", "starting_structure": "a guess, made by putting other elements into a structure that a learned potential had relaxed, and scaling its cell"}, "ground_state": {"method": "r²SCAN+rVV10", "program": "dft", "energy_above_hull_meV_per_atom": 53, "band_gap_eV": 0.49, "band_gap_with_spin_orbit_eV": 0.41, "magnetic_order": "none"}, "run_times": {"this_property": ["HSE06 single point with band energies (7 atoms, 75 k-points, bands at 7 k-points): 41 s on 16 vCPUs (AMD EPYC).", "HSE06 single point (7 atoms, 75 k-points): 37 s on 16 vCPUs (AMD EPYC).", "HSE06 single point (7 atoms, 16 k-points): 10 s on 16 vCPUs (AMD EPYC).", "HSE06+SOC single point (7 atoms, 16 k-points): 39 s on 16 vCPUs (AMD EPYC).", "Together these used 34 vCPU-minutes."]}}